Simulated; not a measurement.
{"formula": "HfCo4Zn", "space_group": "F-43m", "property": "relaxed structure and formation energy", "method": {"name": "r²SCAN", "program": "dft", "known_error": "On magnetic metals in our tests, it missed measured formation enthalpies by 0.08 eV per atom and volumes by 2% on average. Its competing phases and elements may have used any of our builds. Put on one zero, their energies agreed within 0.13 meV per atom in nine of ten, but about one magnetic run in fifty ended in another state."}, "notes": ["A learned potential took the relaxation's first steps, and DFT finished it. No distortion of lower symmetry was looked for, except any that an order of spins or orbitals brings, so the crystal may be unstable against one.", "The values with spin–orbit coupling rest on a further run, with no atom moved and the spins started along c. All the others leave it out.", "The hull is built from a list of measured and predicted phases of these elements, in the same method. Most of those were relaxed by a learned potential and then loosely by DFT, which in a few left the potential's cell as it was.", "In our tests the cohesive energies of 22 transition metals missed by 0.4 eV per atom on average, and a compound carries its elements' errors in proportion.", "The states at the Fermi level are averaged over about 0.1 eV.", "The formation energy is relative to hcp Hf, ferromagnetic fcc Co (lower in r²SCAN than its usual form) and hcp Zn.", "Our list of phases has no other structure of this formula, so none was compared.", "r²SCAN puts the magnetic metals Cr, Fe and Co too low in energy beside many of their compounds, so one that has been made can seem unstable, most of all where that element is among its competing phases. In our tests, the formation energies of CoSb, Co₂P, Zr₂Co, HfCo₂, FeGe, FeSi and Cr₃Si lay about 0.1 to 0.2 eV per atom above measured ones, but those of Pt's alloys with Cr or Fe (CrPt₃, FePt, FePt₃ and Fe₃Pt) lay about as far below.", "r²SCAN can give a metal moments that are too large, or that the real one lacks, and can choose the wrong order."], "values": {"formation_energy_eV_per_atom": -0.176, "energy_above_hull_meV_per_atom": 9, "cohesive_energy_eV_per_atom": 4.63, "band_gap_eV": 0.0, "states_at_fermi_level_per_eV_per_atom": 1.11, "unenhanced_sommerfeld_coefficient_mJ_per_K2_per_mol_of_atoms": 2.62, "density_g_per_cm3": 10.37, "volume_Å3_per_atom": 12.8, "magnetic_order": "ferromagnetic", "kind_of_order_is_decided_in_this_method": true, "net_moment_μB_per_formula_unit": 5.66, "formation_energy_with_spin_orbit_eV_per_atom": -0.177, "band_gap_with_spin_orbit_eV": 0.0, "states_at_fermi_level_with_spin_orbit_per_eV_per_atom": 1.07, "dimensions_of_bonding": 3, "is_polar": false, "nearest_neighbours_Å": {"Co–Co": 2.38, "Co–Zn": 2.8, "Hf–Co": 2.8}, "neighbours": {"Hf": "12 Co at 2.80 Å and 4 Zn at 2.92 Å", "Co": "6 Co (3 at 2.38 and 3 at 2.39 Å), 3 Hf at 2.80 Å and 3 Zn at 2.80 Å [icosahedron]", "Zn": "12 Co at 2.80 Å and 4 Hf at 2.92 Å"}, "lowest_mixture_of_other_formulas": [{"formula": "Hf6Co23", "space_group": "Fm-3m", "share_of_atoms": 0.691, "formation_energy_eV_per_atom": -0.211, "structure_is_from": "the Materials Project"}, {"formula": "Co2Zn3", "space_group": "P4_132", "share_of_atoms": 0.238, "formation_energy_eV_per_atom": -0.069, "structure_is_from": "our own calculations"}, {"formula": "HfCoZn", "space_group": "Cmcm", "share_of_atoms": 0.071, "formation_energy_eV_per_atom": -0.308, "structure_is_from": "Alexandria"}], "energy_above_that_mixture_meV_per_atom": 9}, "structure": {"cell": {"a": 6.747}, "sites": [["Hf", "4a", 0, 0, 0], ["Co", "16e", 0.6253, 0.6253, 0.6253], ["Zn", "4c", 0.25, 0.25, 0.25]], "relaxed_in": "r²SCAN", "before_relaxation": {"source": "a calculated one from the Open Quantum Materials Database", "space_group": "F-43m", "cell": {"a": 6.725}, "sites": [["Hf", "4a", 0, 0, 0], ["Co", "16e", 0.6244, 0.6244, 0.6244], ["Zn", "4c", 0.25, 0.25, 0.25]]}}, "notes_on_the_results": {"notes": ["The relaxed crystal is itself among the listed phases, one from OQMD."]}, "run_times": {"relaxation_and_ground_state": ["The learned potential PET-OMat, first guess at the structure, which DFT may not use (6 atoms): 7 s on 4 vCPUs (AMD EPYC).", "r²SCAN single point, 2 runs (6 atoms, spin-polarised): 15 s (5×5×5 k-mesh) and 20 s (8×8×8 k-mesh, light settings) on 4 vCPUs (AMD EPYC).", "r²SCAN relaxation (6 atoms, 8×8×8 k-mesh, spin-polarised, 6 steps): 21 s on 4 vCPUs (AMD EPYC).", "r²SCAN relaxation, 3 runs (spin-polarised): from 20 s (6 atoms, 8×8×8 k-mesh, 7 steps) to 22 s (12 atoms, 256 k-points, 6 steps) on 16 vCPUs (AMD EPYC), summing to 63 s.", "r²SCAN single point, 9 runs: from 7 s (6 atoms, 8×8×8 k-mesh, light settings) to 43 s (12 atoms, 256 k-points, spin-polarised, light settings) on 4 vCPUs (AMD EPYC), summing to 3.2 min.", "r²SCAN single point, 2 runs (12 atoms, spin-polarised): 20 s (784 k-points) and 28 s (578 k-points) on 16 vCPUs (AMD EPYC).", "r²SCAN single point with band energies (6 atoms, 11×11×11 k-mesh, bands at 108 k-points, spin-polarised): 30 s on 4 vCPUs (AMD EPYC).", "r²SCAN single point with density of states (6 atoms, 6×6×6 k-mesh, 12×12×12 k-mesh for the density of states, spin-polarised): 13 s on 4 vCPUs (AMD EPYC).", "r²SCAN+SOC single point with density of states (6 atoms, 6×6×6 k-mesh, 12×12×12 k-mesh for the density of states): 22 s on 16 vCPUs (AMD EPYC).", "Together these used 55 vCPU-minutes."]}}